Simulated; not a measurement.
{"formula": "SrMn2C2", "space_group": "I4/mmm", "property": "magnetic moments under pressure", "method": {"name": "r²SCAN, from cells of slightly less and more volume with the shape and atoms relaxed, at 0 K", "program": "dft", "known_error": "In our tests of r²SCAN on three strongly magnetic metals, the net moment's fall with pressure was within 12% of the measured one in two of them, but three times too small in YFe₂, and in 29 crystals whose d ln m/d ln V was 1 or more, another meta-GGA found no magnetic order in half, and typically differed by a factor of two in the rest."}, "notes": ["r²SCAN can give V, Cr or Mn moments that are too large, or that the real metal lacks, and may then make it far too soft. In one test, on ten metals in which a third or more of the atoms were of those elements and had at least 1 μB, three bulk moduli were 24 to 43% below the measured ones, and the rest within 18%.", "The remaining notes are on the crystal's structure and ground state.", "r²SCAN can give a metal moments that are too large, or that the real one lacks, and can choose the wrong order."], "values": {"log_moment_slope_with_log_volume": 0.49, "hydrostatic_bulk_modulus_GPa": 118}, "structure": {"cell": {"a": 3.473, "c": 11.144}, "sites": [["Sr", "2a", 0, 0, 0], ["Mn", "4d", 0, 0.5, 0.25], ["C", "4e", 0, 0, 0.337]], "relaxed_in": "r²SCAN", "starting_structure": "a calculated one from the Alexandria database"}, "ground_state": {"method": "r²SCAN", "program": "dft", "energy_above_hull_meV_per_atom": 46, "magnetic_order": "antiferromagnetic"}, "notes_on_the_results": {"notes": ["With 2% less and more volume (steps of 0.02 in ln V), and the shape and atoms relaxed, in the same magnetic order, the pressure changes by +2.45 and −2.25 GPa, which is a bulk modulus of 118 GPa. Each 1% of volume changes a by 0.27% and c by 0.46%.", "The integral of the spin density's size, which is 1.00 μB per atom, changes by −1.01% when squeezed and by +0.96% when stretched, so d ln m/d ln V is 0.49."]}, "run_times": {"this_property": ["r²SCAN relaxation in a fixed cell, 5 runs (10 atoms, 600 k-points, spin-polarised): from 11 s (1 step) to 18 s (4 steps) on 16 vCPUs (AMD EPYC), summing to 69 s."]}}